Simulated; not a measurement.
{"formula": "HfTa5Mn4", "space_group": "P4/mmm", "property": "electric field gradients and quadrupole couplings", "method": {"name": "r²SCAN", "program": "dft", "known_error": "In our tests on 74 crystals, 83 quadrupole couplings of various elements lay typically 10% from the measured ones, and within 25% four times in five, though small ones can be far off."}, "notes": ["The gradients are for atoms at rest. Vzz is the tensor's principal value of largest size. A coupling is the size of eQVzz/h, for the isotope's tabulated quadrupole moment Q (Stone, IAEA, INDC(NDS)-0833, 2021). A site's number counts its element's sites in the structure's order.", "Spin–orbit coupling is left out, which can move the gradients at and beside Hf and Ta. In our tests it moved some heavy elements' by next to nothing, and Bi's in Bi₂Se₃ by over half."], "caution": "Some of these results are doubtful; see the notes after them.", "values": {"sites": {"Hf": {"Vzz_1e21_V_per_m2": 1.26, "asymmetry": 0.0, "isotope": "177Hf", "quadrupole_coupling_size_MHz": 103, "highest_NQR_line_MHz": 22.0}, "Ta1": {"Vzz_1e21_V_per_m2": null}, "Ta2": {"Vzz_1e21_V_per_m2": 9.55, "asymmetry": 0.0, "isotope": "181Ta", "quadrupole_coupling_size_MHz": 732, "highest_NQR_line_MHz": 157}, "Ta3": {"Vzz_1e21_V_per_m2": -0.92, "asymmetry": 0.0, "isotope": "181Ta", "quadrupole_coupling_size_MHz": 70.5, "highest_NQR_line_MHz": 15.1}, "Mn1": {"Vzz_1e21_V_per_m2": -0.65, "asymmetry": 0.0, "Vzz_axis": "along c", "isotope": "55Mn", "quadrupole_coupling_size_MHz": 5.19, "highest_NQR_line_MHz": 1.56}, "Mn2": {"Vzz_1e21_V_per_m2": -0.45, "asymmetry": 0.0, "Vzz_axis": "along c", "isotope": "55Mn", "quadrupole_coupling_size_MHz": 3.58, "highest_NQR_line_MHz": 1.07}}}, "structure": {"cell": {"a": 3.063, "c": 16.25}, "sites": [["Hf", "1a", 0, 0, 0], ["Ta", "1d", 0.5, 0.5, 0.5], ["Ta", "2h", 0.5, 0.5, 0.1274], ["Ta", "2h", 0.5, 0.5, 0.3134], ["Mn", "2g", 0, 0, 0.2197], ["Mn", "2g", 0, 0, 0.4066]], "relaxed_in": "r²SCAN", "starting_structure": "a calculated one from the Alexandria database"}, "ground_state": {"method": "r²SCAN", "program": "dft", "energy_above_hull_meV_per_atom": 57, "magnetic_order": "none"}, "notes_on_the_results": {"notes": ["In 10²¹ V/m², Vzz comes out as −0.18 (asymmetry 0.00) at Ta1. That isn't given as a value, since it changes much with the k-points.", "By Löwdin's projections, Mn1's d orbitals hold 5.98 electrons, and dxy + dx²−y² − (dxz + dyz)/2 − dz² is −0.01, with z along the axis of Vzz; Mn2's d orbitals hold 5.99 electrons, and dxy + dx²−y² − (dxz + dyz)/2 − dz² is −0.02, with z along the axis of Vzz. These counts move charge from anions to cations, so they compare only between sites with like neighbours, and to about 0.03 electron. A positive imbalance makes Vzz more positive, but uneven p orbitals, which aren't counted, often outweigh it.", "At Hf, Ta2 and Ta3, a coarser mesh of k-points may change the gradient by up to a quarter, or by 0.04 × 10²¹ V/m² where it is small."]}, "run_times": {"this_property": ["r²SCAN single point with electric field gradients, 2 runs (10 atoms): 16 s (1,350 k-points) and 27 s (2,646 k-points) on 16 vCPUs (AMD EPYC).", "r²SCAN single point (10 atoms, 576 k-points): 25 s on 4 vCPUs (AMD EPYC).", "Together these used 13 vCPU-minutes."]}}